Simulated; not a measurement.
{"fragment": "MoF5", "formula": "MoF5", "covered_by": "CO*, 12 in the cell, or 10.7 a nm²", "face": "Mo(110)", "about": "Part of a network of reactions for the thermal atomic layer deposition of Mo on itself. The slab was cut from the crystal at rev-vdW-DF2's lattice (a = 3.149 Å), and is 6.7 Å thick, with its lowest 50% of atoms held. In rev-vdW-DF2's tests of this slab with Cl, CO and an adatom, a finer k-mesh than the energies' moved an energy of adsorption by up to 0.03 eV (1.5%), a wider cell (where the site was the same) by 0.02 eV (0.8%), and more held layers by 0.02 eV (0.9%), where the percentages are of those energies' mean size. ", "method": "Plane-wave PAW DFT in our DFT code. rev-vdW-DF2 made the structures and vibrations, from starts that learned potentials proposed, and r²SCAN+rVV10, optB88-vdW and RPBE are single points on those structures. optB88-vdW is close kin to rev-vdW-DF2, so their agreement shows little. RPBE has no dispersion, so it binds large fragments too weakly, to the slab and to each other. A star marks what is adsorbed. Energies are electronic, with no zero-point energy unless they say so. PET-MAD ran with D3 dispersion. The slab is Mo64, with its lowest 32 atoms held, in a cell of 1.12 nm² by 27.5 Å, with a dipole correction. Its k-mesh is 2×2 shifted for structures and 3×3 for energies, which are extrapolated from a Gaussian smearing of 0.2 eV. Each energy had a search for lower electronic states. rev-vdW-DF2's also tested for a magnet, and the other methods have spin only where it found one. In a bond or a structure the slab's atoms are marked (s) and the layer's (l), and z is from the slab's highest atom under the layer alone. Atoms count as bonded within 1.22 times the sum of their covalent radii plus 0.1 Å, and hollows of different stacking aren't told apart. Wavenumbers are with the slab held still, so by the reduced mass the stretch of a bond to one of its atoms is too low, by up to about half where that atom is much the lighter. The layer is held still too, so the stretch of a heavy atom's bond to one of its light atoms can be several times too low. The layer's copies are spectators, and whatever the equation names is added to them. Every structure has that same count, which stay whole on the slab but are arranged anew, and its energy is taken against the layer alone, as its own search arranged it, which needn't be the lowest way. What is added can squeeze the spectators into the rest of a small cell, which can cost more than on a wide face at this coverage. Only a metal atom that is added, bare or in a complex, may bond to spectators, and not if one of its ligands is their like. Any other bond to one counts as another species, and so as another step. Whether such a layer would form, or last at a process's temperature, isn't tested here.", "the_layer_alone_in_rev-vdW-DF2": {"copies_by_their_bonds": {"C to 1 Mo": 8, "C to 3 Mo": 4}}, "known_errors": ["Against 9 binding energies of H, O and small molecules on Ru, Rh and Ir, derived from measurements, the mean absolute error was 0.33 eV (29% of the mean size) in rev-vdW-DF2, 0.49 (43%) in r²SCAN+rVV10, 0.33 (29%) in optB88-vdW and 0.29 (25%) in RPBE. In rev-vdW-DF2, all of them were too strong. RPBE's error is mostly that of NH₃ and two alkanes, which it binds too weakly or not at all. In rev-vdW-DF2, 7 differences between them of over 0.2 eV (0.61 on average) were 25% off, and 100% had the right sign. So rev-vdW-DF2 missed our pass mark (0.2 eV and 25%, with differences under 50% off and 85% right in sign). Trends between faces are barely tested. No measured case had a halogen, a precursor or a large ligand, or was on Mo or a compound.", "In all 26 whole reactions that were checked against tabulated enthalpies (of metal halides, carbonyls and RuO₄), all four methods put the way from the gaseous precursor to the film too far uphill, by a mean 1.6 to 1.9 eV a molecule (47% to 57% of the mean size). Their spread doesn't show this error, and how it's shared among the steps is unknown.", "That check is of clean faces. Among spectators only two values were checked, water's binding among O on Ru and CO's barrier to burning among O on Rh (with 0.44 of a layer, against the measured 0.5), and the mean absolute error was 0.18 eV (20% of the mean size) in rev-vdW-DF2, 0.33 (37%) in r²SCAN+rVV10, 0.18 (21%) in optB88-vdW and 0.27 (30%) in RPBE. These are too few for a pass.", "A lower arrangement may exist. A fragment that is no step's reactant has seldom had such a start.", "Of 161 random states and tops on covered faces, a search twice as long from another seed found one lower by over 0.1 eV for 29 (18%), by 1.12 eV at most, and only a higher one for 25. It found one for 1 of the 2 that had none.", "In 14 random cases with no spin in the narrower cells, VASP's r²SCAN+rVV10 gave the saddles' heights over their two ends within 0.008 eV of this program's on average (1.0% of their mean size), and 0.04 eV at worst."], "search": "The learned potential PET-MAD relaxed 56 starts, and then 48 changes to the lowest. The starts brought the free molecule down onto the layer or into a hole in it, or took its poses from the clean face, so a lower form may lie behind a barrier. Some were set aside, as it broke up (1 start). Another learned potential relaxed the lowest again. DFT relaxed 6 of the proposed structures.", "reaction": "MoF5(g) → MoF5*", "its_energy_eV": {"covered": {"rev-vdW-DF2": -1.37, "r²SCAN+rVV10": -1.8, "optB88-vdW": -1.36, "RPBE": 0.81, "range": "2.61 eV, 196% of their mean size (0.44 eV without RPBE)", "signs": "differ, but only by RPBE's"}, "clean": {"rev-vdW-DF2": -4.0, "r²SCAN+rVV10": -4.52, "optB88-vdW": -4.08, "RPBE": -2.62}}, "rise_from_the_clean_face_eV": {"rev-vdW-DF2": 2.63, "r²SCAN+rVV10": 2.72, "optB88-vdW": 2.72, "RPBE": 3.43, "range": "0.80 eV, 28% of their mean size (0.09 eV without RPBE)", "signs": "agree"}, "in_rev-vdW-DF2": {"bonded": "F to 1 Mo (×2); Mo to a spectator's O", "bonded_on_the_clean_face": "Mo to 4 Mo; F to 1 Mo (×4)", "bonds_to_the_slab_Å": {"F4–Mo(s)": [2.14], "F5–Mo(s)": [2.17]}, "own_bonds_Å": {"Mo1–F2": 1.84, "Mo1–F3": 1.84, "Mo1–F4": 2.07, "Mo1–F5": 2.06, "Mo1–F6": 1.84}, "bader_charge_e": -0.25, "bader_charges_e": {"Mo1": 2.71, "F2": -0.53, "F3": -0.52, "F4": -0.69, "F5": -0.69, "F6": -0.53}, "work_function_eV": {"the_layer_alone": 6.63, "with_it": 6.57}, "moment_of_the_cell_μB": 0.53, "wavenumbers_cm-1": "64 72 103 132 151 166 179 198 218 264 284 298 321 376 399 673 683 691", "to_the_nearest_spectators_Å": ["Mo1–O(l) 1.88", "F6–O(l) 2.65", "F4–C(l) 2.70"], "structure_Å": "Mo1 0.00 0.00 3.68; F2 -1.45 0.12 4.81; F3 1.16 0.85 4.83; F4 1.39 -0.21 2.16; F5 -1.09 -0.83 2.13; F6 0.39 -1.74 4.12; Mo(s) 1.61 -0.18 0.03; Mo(s) -1.18 -0.13 0.08; O(l) -0.46 1.47 2.59; O(l) 1.48 -3.01 2.07; C(l) 4.00 0.42 1.90"}, "notes": ["MoF5* is bound differently on the clean face (Mo to 4 Mo; F to 1 Mo (×4)), so the two faces' values are of unlike states."], "doubts": ["Some of these results are doubtful; see the notes after them."], "notes_on_the_results": {"doubts": ["In rev-vdW-DF2 4 of 5 starts of MoF5* on the clean face didn't stay as they were. The lowest of those became MoF4* + F*, 0.76 eV below the given state, which may be short-lived.", "On PET-MAD 55 of 64 starts of MoF5* on the clean face broke up, so it may split as it lands. Its state is only the lowest that stayed whole."]}, "run_times": ["a search for a fragment's layers with the learned potential PET-MAD (104 atoms): 2,762 s on 16 vCPUs (AMD EPYC).", "anneals by molecular dynamics, and relaxations with a learned potential, and not DFT (88 atoms): 91 s on one shared H100.", "relaxations with a learned potential, and not DFT, 2 runs (88 to 94 atoms): 1 to 2 s each on one shared H100.", "rev-vdW-DF2 relaxation of a slab in our DFT code, 10 runs (88 to 94 atoms): 81 to 1,025 s each on 16 vCPUs (AMD EPYC, Intel Xeon).", "rev-vdW-DF2 single point on a slab in our DFT code, with a search for lower electronic states, 7 runs (88 to 94 atoms): 29 to 764 s each on 16 vCPUs (AMD EPYC, Intel Xeon).", "a search for a fragment's poses with the learned potential PET-MAD (70 atoms): 391 s on 16 vCPUs (AMD EPYC).", "a search for a fragment's poses among spectators with the learned potential PET-MAD (94 atoms): 1,079 s on 16 vCPUs (Intel Xeon).", "r²SCAN+rVV10 single point on a slab in our DFT code, with a search for lower electronic states, 4 runs (88 to 94 atoms): 214 to 941 s each on 16 vCPUs (AMD EPYC, Intel Xeon).", "optB88-vdW single point on a slab in our DFT code, with a search for lower electronic states, 4 runs (88 to 94 atoms): 65 to 505 s each on 16 vCPUs (AMD EPYC, Intel Xeon).", "RPBE single point on a slab in our DFT code, with a search for lower electronic states, 4 runs (88 to 94 atoms): 43 to 1,169 s each on 16 vCPUs (AMD EPYC, Intel Xeon).", "rev-vdW-DF2 force constants of an adsorbate by finite differences in our DFT code (94 atoms): 2,765 s on 16 vCPUs (Intel Xeon).", "rev-vdW-DF2 relaxation with a molecule's height held in our DFT code, with the learned potential PET-MAD choosing the steps, 2 runs (94 atoms): 237 to 1,225 s each on 16 vCPUs (AMD EPYC, Intel Xeon)."]}